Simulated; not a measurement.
{"step": "Al(hfac)Cl2* → Al(hfac)Cl* + Cl*", "abbreviations": {"hfac": "hexafluoroacetylacetonate, C5HO2F6"}, "face": "η₂-CuAl(001)", "about": "Part of a network of reactions for the thermal atomic layer deposition of CuAl on itself. The slab was cut from the crystal at rev-vdW-DF2's lattice (a = 12.064, b = 4.085, c = 6.914 Å), and is 11.3 Å thick, with its lowest 70% of atoms held and Al and Cu outermost. That cell is monoclinic, with β = 124.9°. In rev-vdW-DF2 it had the lowest surface energy of 43 endings of 6 low-index faces that aren't polar, each in its smallest cell, at chemical potentials midway between those of the film's equilibria with its two neighbouring solids. In rev-vdW-DF2's tests of this slab with Cl, CO and an adatom, a finer k-mesh than the energies' moved an energy of adsorption by up to 0.02 eV (1.6%), a wider cell (where the site was the same) by 0.01 eV (1.1%), and more held layers by 0.05 eV (3.6%), where the percentages are of those energies' mean size. The film is taken to be this form of the crystal, though it may grow in another, or be amorphous.", "method": "Plane-wave PAW DFT in our DFT code. rev-vdW-DF2 made the structures and vibrations, from starts that learned potentials proposed, and r²SCAN+rVV10, optB88-vdW and RPBE are single points on those structures. optB88-vdW is close kin to rev-vdW-DF2, so their agreement shows little, and RPBE has no dispersion, so it binds large fragments too weakly. A star marks what is adsorbed. Each fragment is alone in its cell on a clean face, where a film that grows is crowded and rough. Energies are electronic, with no zero-point energy unless they say so. The slab is Al72Cu66, with its lowest 96 atoms held, in a cell of 1.48 nm² by 30 Å, with a dipole correction. Its k-mesh is 2×2 shifted for structures and 3×3 shifted for energies, which are extrapolated from a Gaussian smearing of 0.2 eV. Each energy had a search for lower electronic states. rev-vdW-DF2's also tested for a magnet, and the other methods have spin only where it found one. Wavenumbers are with the slab held still, so by the reduced mass the stretch of a bond to one of its atoms is too low, by up to about half where that atom is much the lighter. Reactants and products are each at their lowest found, and apart, from runs that aren't among those timed here. Free molecules and solids were relaxed in rev-vdW-DF2 too, in cells and meshes of their own, and each method has one cutoff for them and the slab. Atoms count as bonded within 1.22 times the sum of their covalent radii plus 0.1 Å, and hollows of different stacking aren't told apart.", "search": "The learned potential PET-MAD began 18 scans and 40 guesses with the bonds half made, and refined the lowest, which it also tried at 24 other places. Another learned potential climbed from 32 copies of the lowest tops. DFT tried 1 of the lowest paths, and a lower one may exist. Moves between sites and conformers are taken to be faster than the step. One calculator jumped between all these structures, which is the likely cause of any warning on its trajectory's energy.", "known_errors": ["Against 15 barriers of small molecules on Ru, Rh, Ir and NiAl, derived from measurements (three are those of functionals that match molecular beams, one of them RPBE), the mean absolute error was 0.41 eV (46% of the mean size) in rev-vdW-DF2, 0.50 (55%) in r²SCAN+rVV10, 0.35 (39%) in optB88-vdW and 0.16 (18%) in RPBE. On average rev-vdW-DF2 put the 7 from the gas 0.56 eV (77%) too low, the 5 splittings on the surface 0.29 eV (31%) too low and the 3 recombinations 0.28 eV (22%) too high. In rev-vdW-DF2, 29 differences between them of over 0.2 eV (0.87 on average) were 58% off, and 86% had the right sign. So rev-vdW-DF2 missed our pass mark (0.2 eV and 25%, with differences under 50% off and 85% right in sign). RPBE met it. Trends between faces are barely tested. No measured case had a halogen, a precursor or a large ligand, or was on Mo or a silicide.", "In all 26 whole reactions that were checked against tabulated enthalpies (of metal halides, carbonyls and RuO₄), all four methods put the way from the gaseous precursor to the film too far uphill, by a mean 1.6 to 1.9 eV a molecule (47% to 57% of the mean size). Their spread doesn't show this error, and how it's shared among the steps is unknown.", "A random 162 steps were searched again on PET-MAD alone, about three times as hard and from another seed. In rev-vdW-DF2 its top was over 0.1 eV lower (about 14% of a typical barrier) in 24, and that much higher in 11. Only 10 of the lower ones were converged saddles that lead to the products, and those were at most 0.5 eV lower.", "As a test of the program alone, VASP made r²SCAN+rVV10 single points on the same structures for 1099 steps of smaller fragments without spin. Its barriers differed from our DFT code's by a mean 0.004 eV (0.6% of their mean size), and by at most 0.03."], "outcome": "The top is a saddle that was converged on DFT's forces, with a negative curvature along its mode. DFT relaxations from its two sides gave the structures before and after it. Those could stop at 0.05 eV/Å, so either may be a shelf and no true minimum.", "top_above_the_reactants_eV": {"rev-vdW-DF2": 0.05, "r²SCAN+rVV10": 0.1, "optB88-vdW": 0.03, "RPBE": 0.04, "range": "0.07 eV, of values near zero (0.07 eV without RPBE)"}, "top_above_the_free_molecule_eV": {"rev-vdW-DF2": -3.09, "r²SCAN+rVV10": -3.25, "optB88-vdW": -3.39, "RPBE": -1.06, "range": "2.33 eV, 86% of their mean size (0.30 eV without RPBE)", "signs": "agree"}, "reaction_energy_eV": {"rev-vdW-DF2": -0.27, "r²SCAN+rVV10": -0.27, "optB88-vdW": -0.29, "RPBE": -0.43, "range": "0.16 eV, 51% of their mean size (0.02 eV without RPBE)", "signs": "agree"}, "rates": {"about": "By transition-state theory, at kT/h over the highest in free energy of the top and the two sides, with no tunnelling, diffusion or count of equivalent paths. Where two fragments meet, a constant is per site, and is to be multiplied by both coverages. The adsorbate's atoms vibrate harmonically on a rigid slab, with imaginary modes and those under 50 cm⁻¹ raised to that, which understates the entropy of what is loosely bound.", "°C": [200, 300, 400], "forward": {"rev-vdW-DF2_zero_point_change_to_the_top_eV": 0.0, "rev-vdW-DF2_prefactor_over_the_top_at_300_°C_per_s": "2.5e+12", "log10_rate_constant_per_s": {"rev-vdW-DF2": [11.9, 12.0, 12.1], "r²SCAN+rVV10": [11.3, 11.5, 11.7], "optB88-vdW": [12.2, 12.2, 12.2], "RPBE": [12.0, 12.1, 12.2], "range": [0.9, 0.7, 0.5], "range_without_RPBE": [0.9, 0.7, 0.5]}}, "backward": {"rev-vdW-DF2_zero_point_change_to_the_top_eV": 0.0, "rev-vdW-DF2_prefactor_over_the_top_at_300_°C_per_s": "9.1e+11", "log10_rate_constant_per_s": {"rev-vdW-DF2": [8.5, 9.1, 9.5], "r²SCAN+rVV10": [7.9, 8.6, 9.1], "optB88-vdW": [8.5, 9.1, 9.6], "RPBE": [6.9, 7.8, 8.4], "range": [1.6, 1.3, 1.2], "range_without_RPBE": [0.6, 0.5, 0.5]}}, "from_the_gas": {"about": "Of an ideal gas that is trapped at every collision, and then either leaves or takes this step, on 15 sites a nm².", "collisions_per_site_and_s_at_10_Pa": [4600.0, 4200.0, 3900.0], "log10_chance_per_collision": {"rev-vdW-DF2": [0.0, 0.0, 0.0], "r²SCAN+rVV10": [0.0, 0.0, 0.0], "optB88-vdW": [0.0, 0.0, 0.0], "RPBE": [0.0, 0.0, 0.0], "range": [0.0, 0.0, 0.0], "range_without_RPBE": [0.0, 0.0, 0.0]}}}, "in_rev-vdW-DF2": {"apart": {"Al(hfac)Cl2*": "Al to 1 Al and 1 Cu; Cl to 1 Al; O to 1 Al (×2); C to 1 Al", "Al(hfac)Cl*": "Al to 2 Al and 1 Cu; O to 1 Al (×2); C to 1 Al", "Cl*": "Cl to 1 Al"}, "along_the_path": {"before": {"eV_against_the_top_on_the_structures_mesh": -0.04, "parting_Al1–Cl3_Å": 2.56, "bonded": "Al to 1 Al and 1 Cu; Cl to 1 Al; O to 1 Al (×2); C to 1 Al"}, "top": {"eV_against_the_top_on_the_structures_mesh": 0.0, "parting_Al1–Cl3_Å": 3.27, "bonded": "Al to 1 Al and 1 Cu; Cl to 1 Al; O to 1 Al (×2); C to 1 Al"}, "after": {"eV_against_the_top_on_the_structures_mesh": -0.06, "parting_Al1–Cl3_Å": 3.71, "bonded": "Al to 1 Al and 1 Cu; Cl to 2 Al; O to 1 Al (×2); C to 1 Al"}}, "at_the_top": {"bonds_to_the_slab_Å": {"Al1–Cu(s)": [2.56], "Al1–Al(s)": [2.75], "Cl3–Al(s)": [2.24], "O4–Al(s)": [1.86], "C5–Al(s)": [2.19], "O9–Al(s)": [1.91]}, "own_bonds_Å": {"Al1–Cl2": 2.11, "Al1–O4": 1.89, "O4–C5": 1.46, "C5–C6": 1.48, "C6–C8": 1.34, "Al1–O9": 1.9, "C8–O9": 1.4, "C8–C10": 1.51, "C10–F11": 1.35, "C10–F12": 1.35, "C10–F13": 1.37, "C5–C14": 1.53, "C14–F15": 1.36, "C14–F16": 1.37, "C14–F17": 1.35}, "bader_charge_e": -2.17, "bader_charges_e": {"Al1": 2.09, "Cl2": -0.79, "Cl3": -0.82, "O4": -1.42, "C5": 0.01, "C6": -0.0, "C8": 0.44, "O9": -1.43, "C10": 1.75, "F11": -0.63, "F12": -0.61, "F13": -0.64, "C14": 1.71, "F15": -0.64, "F16": -0.66, "F17": -0.62}, "work_function_eV": {"clean": 4.1, "with_it": 5.05}, "d_band_centre_of_the_bonded_atoms_when_clean_eV": -3.42, "largest_move_of_a_slab_atom_Å": 0.43, "wavenumbers_cm-1": "11i 32 42 54 55 61 69 81 84 94 104 140 152 166 195 219 259 271 284 306 328 342 361 424 449 475 486 513 518 539 579 595 616 650 684 738 779 835 869 919 988 1041 1056 1086 1099 1132 1175 1260 1288 1634 3104", "structure_Å": "Al1 0.00 0.00 2.02; Cl2 -0.50 -0.44 4.02; Cl3 1.62 -2.84 2.13; O4 -0.31 1.82 1.65; C5 0.48 2.98 2.05; C6 1.69 2.56 2.80; H7 2.12 3.28 3.49; C8 2.29 1.36 2.72; O9 1.86 0.33 1.87; C10 3.43 0.95 3.61; F11 3.86 1.97 4.38; F12 3.07 -0.07 4.42; F13 4.51 0.50 2.90; C14 -0.38 3.84 2.97; F15 0.31 4.95 3.34; F16 -1.53 4.27 2.36; F17 -0.77 3.21 4.10; Al(s) -0.94 1.52 -0.07; Cu(s) -1.48 -0.96 0.16; Al(s) 0.53 -2.56 0.19; Al(s) 1.18 4.09 0.30; Al(s) 2.63 0.39 0.13"}}, "notes": ["Whatever has over nine atoms other than H is in a wider cell than the rest. Each energy is taken against its own cell's clean slab.", "No barrier was sought between the gas and its adsorbed state."], "run_times": ["a search for a fragment's poses with the learned potential PET-MAD (155 atoms): 1,604 s on 16 vCPUs (AMD EPYC).", "a search for a step's saddles with the learned potential PET-MAD (155 atoms): 2,269 s on 16 vCPUs (AMD EPYC).", "rev-vdW-DF2 search for a saddle and its ends in our DFT code, with the learned potential PET-MAD choosing the steps (155 atoms): 1,344 s on 16 vCPUs (Intel Xeon).", "rev-vdW-DF2 relaxation of a slab in our DFT code (138 atoms): 83 s on 16 vCPUs (AMD EPYC).", "rev-vdW-DF2 single point on a slab in our DFT code, with a search for lower electronic states, 2 runs (138 atoms): 58 to 892 s each on 16 vCPUs (AMD EPYC, Intel Xeon).", "r²SCAN+rVV10 single point on a slab in our DFT code, with a search for lower electronic states, 2 runs (138 to 155 atoms): 311 to 363 s each on 16 vCPUs (AMD EPYC).", "optB88-vdW single point on a slab in our DFT code, with a search for lower electronic states, 2 runs (138 to 155 atoms): 120 to 238 s each on 16 vCPUs (AMD EPYC, Intel Xeon).", "RPBE single point on a slab in our DFT code, with a search for lower electronic states, 2 runs (138 to 155 atoms): 136 to 166 s each on 16 vCPUs (AMD EPYC, Intel Xeon).", "searches for saddles and their ends with a learned potential, and not DFT (155 atoms): 25 s on one shared H100.", "a run of our DFT code that needed more memory (155 atoms): 843 s on 16 vCPUs (AMD EPYC).", "rev-vdW-DF2 single point on a slab in our DFT code, with a search for lower electronic states (155 atoms): 405 s on 32 vCPUs (AMD EPYC).", "rev-vdW-DF2 force constants of an adsorbate by finite differences in our DFT code, 3 runs (155 atoms): 1,018 to 2,322 s each on 16 vCPUs (AMD EPYC, Intel Xeon)."]}